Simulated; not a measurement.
{"formula": "Sr2RuO4", "space_group": "I4/mmm", "property": "relaxed structure and ground state", "method": {"name": "BLYP", "program": "dft", "in_general": "The crystal is relaxed with density functional theory in a plane-wave PAW code, using BLYP, a GGA functional, with spin. DFT starts from a learned potential's guess (PET-MAD or PET-OMat) where that lies near the starting structure, and from the starting structure too where the guess goes far. A few collinear magnetic orders are tried wherever a moment survives, and the relaxation keeps the starting symmetry unless such an order lowers it. All this is at 0 K, for perfectly ordered crystals, without zero-point energy, spin–orbit coupling, a Hubbard U or long-range dispersion forces.", "caveats": ["The ground state's runs didn't search the filling of the open d or f shell, so a state of lower energy, perhaps with a gap, may have been missed."]}, "structure": {"cell": {"a": 3.934, "c": 13.026}, "sites": [["Sr", "4e", 0, 0, 0.352], ["Ru", "2a", 0, 0, 0], ["O", "4c", 0, 0.5, 0], ["O", "4e", 0, 0, 0.1626]], "relaxed_in": "BLYP", "starting_structure": "a measured one from the Crystallography Open Database", "before_relaxation": {"space_group": "I4/mmm", "cell": {"a": 3.871, "c": 12.702}, "sites": [["Sr", "4e", 0, 0, 0.3538], ["Ru", "2a", 0, 0, 0], ["O", "4c", 0, 0.5, 0], ["O", "4e", 0, 0, 0.163]]}}, "values": {"volume_Å3_per_atom": 14.4, "density_g_per_cm3": 5.61, "formation_energy_eV_per_atom": -2.22, "band_gap_eV": 0.0, "magnetic_order": "antiferromagnetic", "net_spin_moment_μB_per_formula_unit": 0.0, "largest_atomic_spin_moment_μB": 0.59}, "measured": ["Measured at an unlisted temperature: a = 3.871 Å and c = 12.702 Å (Miwa et al., Journal of the European Ceramic Society, 2007; COD 1542588). The relaxed volume is 5.9% larger. In the measured cell, the relaxed fractional coordinates put every atom within 0.03 Å of its measured place."], "notes_on_the_results": {"notes": ["Relaxed Sr₂RuO₄: space group I4/mmm, 7 atoms in the primitive cell, 14.40 Å³ per atom, 5.61 g/cm³", "Neighbours: Sr has 9 O (1 at 2.47, 4 at 2.75 and 4 at 2.79 Å). Ru has 6 O (4 at 1.97 and 2 at 2.12 Å) [RuO₆ octahedron]. O1 has 2 Ru at 1.97 Å (180° apart) and 4 Sr at 2.75 Å. O2 has 1 Ru at 2.12 Å and 5 Sr (1 at 2.47 and 4 at 2.79 Å). The shortest Sr–Ru distance is 3.38 Å, Sr–Sr 3.85 Å and Ru–Ru 3.93 Å.", "Formation energy: −2.220 eV per atom, from fcc Sr (space group Fm-3m), hcp Ru (space group P6_3/mmc) and O₂ molecules.", "Magnetism: antiferromagnetic, with no net moment. Spins are opposed in 3/4 of the Ru–Ru pairs at 3.93 Å and in half at 5.56 Å. The pairs that O bridges at over 140° are Ru–O–Ru at 3.93 Å (180°), 3/4 opposed. The moments within atomic spheres, whose radii are about 0.4 of each atom's shortest bond and so grow with it, are Ru ±0.59; O1 ±0.17 and 0.00 μB.", "This is the lowest state found from ten collinear starts. On the structure relaxed from parallel spins, rougher runs with fewer k-points give the states these energies in meV per Ru, by the share of Ru–Ru pairs that are opposed: parallel (0.2 μB on Ru), 0; none at 3.92 Å and all at 7.10 Å (0.4 μB on Ru), +0.2; this order (3/4 at 3.92 Å and half at 7.10 Å), +0.4; no moments, +8.4; all at 3.92 Å and half at 7.10 Å (0.2 μB on Ru), +17.2. With each relaxed and with the full k-points, this state lies 15.9 meV per Ru below parallel spins.", "This order strains the crystal by up to 0.9%, which is averaged out in the structure above. Before that averaging, Ru has 6 O at 1.95 to 2.12 Å.", "Band gap (BLYP): none, so it is a metal. The density of states at the Fermi level, averaged over about 0.1 eV, is 0.39 per eV per atom."]}, "run_times": {"this_calculation": ["BLYP single point, 20 runs: from 3 s (7 atoms, 243 k-points, light settings) to 77 s (14 atoms, 64 k-points, spin-polarised, light settings) on 4 vCPUs (Intel Xeon), summing to 6.1 min.", "BLYP single point, 5 runs (spin-polarised): from 13 s (14 atoms, 800 k-points) to 62 s (28 atoms, 400 k-points) on 16 vCPUs (AMD EPYC), summing to 2.4 min.", "BLYP relaxation, 2 runs (7 atoms, 400 k-points): 11 s (4 steps) and 1.8 min (spin-polarised, 9 steps) on 4 vCPUs (Intel Xeon).", "BLYP relaxation, 5 runs: from 13 s (7 atoms, 1,600 k-points, 5 steps) to 3.3 min (28 atoms, 96 k-points, spin-polarised, 8 steps) on 16 vCPUs, summing to 5.9 min.", "BLYP single point with band energies (28 atoms, 400 k-points, bands at 364 k-points, spin-polarised): 3.0 min on 16 vCPUs (AMD EPYC).", "Together these used 3.6 vCPU-hours."]}}